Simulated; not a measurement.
{"formula": "Y3CoAl3Ge2", "space_group": "P-62m", "property": "electric field gradients and quadrupole couplings", "method": {"name": "r²SCAN", "program": "dft", "known_error": "In our tests on 74 crystals, 83 quadrupole couplings of various elements lay typically 10% from the measured ones, and within 25% four times in five, though small ones can be far off."}, "notes": ["The gradients are for atoms at rest. Vzz is the tensor's principal value of largest size. A coupling is the size of eQVzz/h, for the isotope's tabulated quadrupole moment Q (Stone, IAEA, INDC(NDS)-0833, 2021)."], "caution": "Some of these results are doubtful; see the notes after them.", "values": {"sites": {"Y": {"Vzz_1e21_V_per_m2": 1.68, "asymmetry": 0.62}, "Co": {"Vzz_1e21_V_per_m2": 4.26, "asymmetry": 0.0, "isotope": "59Co", "quadrupole_coupling_size_MHz": 43.3, "highest_NQR_line_MHz": 9.28}, "Al": {"Vzz_1e21_V_per_m2": -2.58, "asymmetry": 0.12, "Vzz_axis": "along c", "isotope": "27Al", "quadrupole_coupling_size_MHz": 9.16, "highest_NQR_line_MHz": 2.74}, "Ge": {"Vzz_1e21_V_per_m2": -9.69, "asymmetry": 0.0, "isotope": "73Ge", "quadrupole_coupling_size_MHz": 45.9, "highest_NQR_line_MHz": 7.65}}}, "structure": {"cell": {"a": 6.916, "c": 4.162}, "sites": [["Y", "3f", 0.4024, 0, 0], ["Co", "1a", 0, 0, 0], ["Al", "3g", 0.7746, 0, 0.5], ["Ge", "2d", "1/3", "2/3", 0.5]], "relaxed_in": "r²SCAN", "starting_structure": "a calculated one from the Alexandria database"}, "ground_state": {"method": "r²SCAN", "program": "dft", "energy_above_hull_meV_per_atom": 0, "magnetic_order": "none"}, "notes_on_the_results": {"notes": ["By Löwdin's projections, Al's p orbital along the axis of Vzz holds 0.93 electrons, and the two across it 0.69 each on average. These counts move charge from anions to cations, so they compare only between sites with like neighbours, and to about 0.03 electron. In our tests such counts followed large changes of a gradient, but not always those of about 10%.", "At Y, Co and Ge, a coarser mesh of k-points may change the gradient by up to a quarter, or by 0.04 × 10²¹ V/m² where it is small."]}, "run_times": {"this_property": ["r²SCAN single point with electric field gradients (9 atoms, 2,880 k-points): 23 s on 16 vCPUs (AMD EPYC).", "r²SCAN single point with electric field gradients (9 atoms, 1,215 k-points): 32 s on 4 vCPUs (AMD EPYC).", "r²SCAN single point (9 atoms, 588 k-points): 29 s on 4 vCPUs (AMD EPYC).", "Together these used 10 vCPU-minutes."]}}